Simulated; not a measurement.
{"formula": "Sr2AgAu3In4", "space_group": "P-4m2", "property": "orbital make-up of the electronic states", "method": {"name": "r²SCAN, with Löwdin's projections of the states", "program": "our DFT code", "known_error": "In our tests on 61 crystals, our DFT code and VASP agreed within 0.05 eV on a centre and 1 point on a share nine times in ten, but another choice of orbitals often changes a share by 10 to 60% of itself, and typically moves a centre by 0.1 eV, or by 0.3 for an early metal's d and 0.7 for a metal's p."}, "notes": ["Our DFT code projects the states on free atoms' orbitals, made orthogonal by Löwdin's method, and our own script averages over energy, so counts and shares are approximate.", "A shell's centre is the mean energy of the middle 80% of its filled states, over all its element's atoms, and its marks are the means around their 10% and 90% points. Its count includes its share of the bonds, so a formally empty shell has one too.", "Energies are from the Fermi level, and states are counted down to −12 eV, or −17 for In 5s and In 5p. A shell may have gaps between its marks, so its centre is a mean and needn't be a level. Weight in a distant band can pull a mark far out, and the centre too.", "Densities of states are of both spins, and are converged to about 5%, except beside narrow peaks and in dips. Those at the Fermi level are averaged over about 0.1 eV, so beside a steep edge they take in its tail.", "The rest of the states lies in shells that aren't named, such as most elements' outer s, or in no orbital, as between the atoms. Most metals' empty p shells aren't projected on, so their neighbours' counts and shares take in part of that weight.", "The empty d shell of Sr is projected on for the shares, and not for the counts.", "The d shell of Sr is wide enough to take in part of the neighbours' states, so its weight at the Fermi level can be too high.", "These states are calculated without spin–orbit coupling, which would split Au 5d and In 5p."], "structure": {"cell": {"a": 4.656, "c": 11.516}, "sites": [["Sr", "2g", 0, 0.5, 0.2476], ["Ag", "1a", 0, 0, 0], ["Au", "1b", 0.5, 0.5, 0], ["Au", "2g", 0, 0.5, 0.6364], ["In", "1c", 0.5, 0.5, 0.5], ["In", "1d", 0, 0, 0.5], ["In", "2g", 0, 0.5, 0.8717]], "relaxed_in": "r²SCAN", "starting_structure": "a calculated one from the Alexandria database"}, "values": {"filled_shells": {"Ag 4d": {"electrons_per_atom": 9.8, "centre_eV": -5.07, "lower_mark_eV": -5.8, "upper_mark_eV": -4.3}, "Au 5d": {"electrons_per_atom": 9.6, "centre_eV": -4.83, "lower_mark_eV": -5.7, "upper_mark_eV": -3.9}, "In 5s": {"electrons_per_atom": 1.4, "centre_eV": -5.58, "lower_mark_eV": -8.2, "upper_mark_eV": -1.5}, "In 5p": {"electrons_per_atom": 2.5, "centre_eV": -2.64, "lower_mark_eV": -6.2, "upper_mark_eV": -0.3}}, "states_at_the_fermi_level_per_eV_per_atom": 0.44, "mean_states_per_eV_per_atom_in_ranges_from_the_fermi_level": {"−1.5 to 0 eV": 0.43, "−0.3 to 0 eV": 0.49, "0 to 0.3 eV": 0.44, "0 to 1.5 eV": 0.37}, "shares_at_the_fermi_level_percent": {"In 5p": 54, "Sr 4d": 23, "Au 5d": 6, "In 5s": 5, "Ag 4d": 1, "the rest": 10}, "states_at_the_fermi_level_per_eV_per_atom_of_its_element": {"Sr 4d": 0.52, "Ag 4d": 0.06, "Au 5d": 0.089, "In 5s": 0.054, "In 5p": 0.6}}, "ground_state": {"method": "r²SCAN", "program": "our DFT code", "energy_above_hull_meV_per_atom": 26, "magnetic_order": "none"}, "notes_on_the_results": {"notes": ["Within 1.5 eV of the Fermi level the density of states, per eV and atom and averaged over about 0.1 eV, is highest (0.51) at −0.30 eV. Within 1.5 eV of the Fermi level it is lowest (0.30) at +1.20 eV."]}, "run_times": {"this_property": ["Our DFT code, r²SCAN single point with density of states, 2 runs (10 atoms, 192 k-points, 1,176-point k-mesh for the density of states): 39 to 44 s each on 16 vCPUs (AMD EPYC).", "Of these, the runs added for the analysis of the shells (methods run: r²SCAN) used 10 vCPU-minutes.", "Of these, the runs added for the analysis of the Fermi level (methods run: r²SCAN) used 12 vCPU-minutes.", "A calculation may also rest on runs that weren't added for it."]}}